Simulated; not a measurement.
{"series": "Single impacts of Ar at 25 eV on bare monoclinic HfO₂(-111), after adding 10.7 HCl per nm², along the normal", "what_changes": "the aim", "about": "These values are gathered from the members' own records, and the series may have further members that aren't given here. A pair of members is compared in the methods that have both. The methods disagree on it if two put it in opposite orders, each by more than any stated margin, and it's otherwise too close to tell if one is within that margin. Signs are counted likewise. A percentage is null where the mean size is within the margin. Agreement between methods doesn't show that they're right.", "quantities": [{"quantity": "the projectile's greatest depth beneath the host's highest atom, in Å", "methods_and_checks": ["Each value is from one trajectory of a neutral atom into a slab at rest, by Born–Oppenheimer dynamics in VASP in the functional that is named. It hasn't been checked against measurements."], "members": [{"member": "a point 0.1 Å from the highest Hf atom", "note": "Its own record lists a doubt.", "r²SCAN": -1.76}, {"member": "point 1 of an evenly scattered sequence", "note": "Its own record lists a doubt.", "r²SCAN": 4.37}]}, {"quantity": "the greatest kinetic energy of any of the slab's atoms, in eV", "methods_and_checks": ["Each value is from one trajectory of a neutral atom into a slab at rest, by Born–Oppenheimer dynamics in VASP in the functional that is named. It hasn't been checked against measurements."], "members": [{"member": "a point 0.1 Å from the highest Hf atom", "note": "Its own record lists a doubt.", "r²SCAN": 9.42}, {"member": "point 1 of an evenly scattered sequence", "note": "Its own record lists a doubt.", "r²SCAN": 7.56}]}, {"quantity": "the potential energy at the step with the greatest force on the projectile, in eV", "methods_and_checks": ["Single points in VASP on structures from one r²SCAN trajectory for each member, counted from the slab at rest and the projectile far away. All the methods share those structures, and what an impact leaves is partly chance, so their agreement doesn't make a jump between members a trend. No such energy has been checked against a measurement."], "members": [{"member": "a point 0.1 Å from the highest Hf atom", "note": "Its own record lists a doubt.", "r²SCAN": 7.52, "r²SCAN+rVV10": 7.43, "PBEsol": 6.9, "RPBE": 7.67}, {"member": "point 1 of an evenly scattered sequence", "note": "Its own record lists a doubt.", "r²SCAN": 9.95, "r²SCAN+rVV10": 9.7, "PBEsol": 9.01, "RPBE": 10.71}], "agreement": {"margin": 0.2, "all methods": {"on_each_member's_sign": {"agree": 2, "disagree": 0}, "on_each_pair's_order": {"agree": 1, "disagree": 0}}, "r²SCAN+rVV10 against r²SCAN": {"on_each_member's_sign": {"agree": 2, "disagree": 0}, "on_each_pair's_order": {"agree": 1, "disagree": 0}, "mean_difference": -0.17, "mean_absolute_difference_as_percent_of_the_mean_size": 1.9, "mean_absolute_difference_in_changes_between_members_as_percent_of_their_mean_size": 6.6}, "PBEsol against r²SCAN": {"on_each_member's_sign": {"agree": 2, "disagree": 0}, "on_each_pair's_order": {"agree": 1, "disagree": 0}, "mean_difference": -0.78, "mean_absolute_difference_as_percent_of_the_mean_size": 8.9, "mean_absolute_difference_in_changes_between_members_as_percent_of_their_mean_size": 13.2}, "RPBE against r²SCAN": {"on_each_member's_sign": {"agree": 2, "disagree": 0}, "on_each_pair's_order": {"agree": 1, "disagree": 0}, "mean_difference": 0.455, "mean_absolute_difference_as_percent_of_the_mean_size": 5.2, "mean_absolute_difference_in_changes_between_members_as_percent_of_their_mean_size": 25.1}}}]}